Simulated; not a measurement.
{"formula": "SrCaBi2", "space_group": "P4/mmm", "property": "Bader charges", "method": {"name": "r²SCAN+rVV10, with Bader's analysis of the density", "program": "our DFT code", "known_error": "In our tests on over 100 crystals, our DFT code's and VASP's mean charges of an element differed by 0.01 e in the median, and by about 0.3 e at most, in perchlorates, where our DFT code's match a calculation with all the electrons."}, "notes": ["A Bader charge is not an oxidation state: in a salt it's usually smaller, and in an alloy it also counts how the atoms share the space.", "Our own script averages the atoms' charges, and gives any maximum of the density on a bond between two like atoms of a non-metal or metalloid to those atoms.", "Electrons between the atoms, as in an electride, count as an atom's unless the density has a maximum there.", "The values leave out spin–orbit coupling."], "values": {"mean_charges_e": {"Sr": 1.34, "Ca": 1.38, "Bi": -1.36}, "mean_basin_volumes_Å3": {"Sr": 20.4, "Ca": 16.3, "Bi": 46.1}}, "structure": {"cell": {"a": 5.394, "c": 4.429}, "sites": [["Sr", "1a", 0, 0, 0], ["Ca", "1c", 0.5, 0.5, 0], ["Bi", "2e", 0, 0.5, 0.5]], "relaxed_in": "r²SCAN+rVV10", "starting_structure": "a calculated one from the Alexandria database"}, "ground_state": {"method": "r²SCAN+rVV10", "program": "our DFT code", "energy_above_hull_meV_per_atom": 99, "magnetic_order": "none"}, "run_times": {"this_property": ["Our DFT code, r²SCAN+rVV10 single point with Bader charges (4 atoms, 1,620 k-points): 17 s on 4 vCPUs (Intel Xeon)."]}}